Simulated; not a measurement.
{"formula": "HfO2", "space_group": "Pbcn", "property": "relaxed structure and formation energy", "method": {"name": "r²SCAN", "program": "dft", "known_error": "On oxides and halides in our tests, it missed measured formation enthalpies by 0.07 eV per atom and volumes by 1% on average. Its competing phases and elements may have used any of our builds. Put on one zero, their energies agreed within 0.13 meV per atom in nine of ten, but about one magnetic run in fifty ended in another state."}, "notes": ["A learned potential took the relaxation's first steps, and DFT finished it. No distortion of lower symmetry was looked for, except any that an order of spins or orbitals brings, so the crystal may be unstable against one.", "The values with spin–orbit coupling rest on a further run, with no atom moved. All the others leave it out.", "The hull is built from a list of measured and predicted phases of these elements, in the same method. Most of those were relaxed by a learned potential and then loosely by DFT, which in a few left the potential's cell as it was.", "In our tests the cohesive energies of 22 transition metals missed by 0.4 eV per atom on average, and a compound carries its elements' errors in proportion.", "The formation energy is relative to hcp Hf and O₂ molecules.", "The gap in r²SCAN is typically 20 to 30% too narrow, by our tests."], "caution": "Some of these results are doubtful; see the notes after them.", "values": {"formation_energy_eV_per_atom": -3.775, "energy_above_hull_meV_per_atom": 27, "cohesive_energy_eV_per_atom": 7.79, "band_gap_eV": 5.29, "gap_is_direct": false, "least_direct_gap_eV": 5.33, "density_g_per_cm3": 9.51, "volume_Å3_per_atom": 12.25, "magnetic_order": "none", "formation_energy_with_spin_orbit_eV_per_atom": -3.771, "band_gap_with_spin_orbit_eV": 5.28, "least_direct_gap_with_spin_orbit_eV": 5.31, "dimensions_of_bonding": 3, "is_polar": false, "nearest_neighbours_Å": {"Hf–O": 2.04}, "neighbours": {"Hf": "6 O (2 at 2.04, 2 at 2.08 and 2 at 2.17 Å) [HfO₆ octahedron, angles 77 to 105°]", "O": "3 Hf (1 at 2.04, 1 at 2.08 and 1 at 2.17 Å)"}, "shortest_distances_of_other_pairs_Å": {"Hf–Hf": 3.32}, "lowest_mixture_of_other_formulas": [{"formula": "Hf7O13", "space_group": "P-1", "share_of_atoms": 0.952, "formation_energy_eV_per_atom": -3.582, "structure_is_by_analogy": true}, {"formula": "O2", "space_group": "C2/m", "share_of_atoms": 0.048, "formation_energy_eV_per_atom": -0.028, "structure_is_from": "the Materials Project"}], "energy_above_that_mixture_meV_per_atom": -362}, "measured": ["Measured on HfO2 (P21/c): band gap 5.9 eV.", "Measured on HfO2 (phase not stated): band gap 5.8 eV (approximate).", "Measured on HfO2 (monoclinic, P21/c): band gap 5.8 eV.", "Measured on HfO2 (phase not stated): cohesive energy 7.815 eV per atom (heats of formation).", "Measured on HfO2 (phase not stated): cohesive energy 7.98 eV per atom (atomization enthalpy at 298 K, from measured heats, thermochemical cycle).", "Measured on HfO2 (phase not stated): density 10 g/cm³.", "Measured on HfO2 (phase not stated): density 10.108 g/cm³ (X-ray diffraction).", "Measured on HfO2 (phase not stated): density 10.2 g/cm³.", "Measured on HfO2 (phase not stated): formation enthalpy -1140 kJ/mol (298 K).", "Measured on HfO2 (phase not stated): formation enthalpy -1145 kJ/mol (298 K).", "Measured on HfO2 (phase not stated): formation enthalpy -1136 kJ/mol.", "Measured on HfO2 (monoclinic, P21/c): smallest direct gap 5.61 eV (powder, 300 K, diffuse reflectance).", "Measured on HfO2 (phase not stated): smallest direct gap 5.9 eV.", "Measured on HfO2 (P21/c): volume 11.53 Å³/atom (diffraction)."], "structure": {"cell": {"a": 4.904, "b": 5.741, "c": 5.223}, "sites": [["Hf", "4c", 0, 0.1779, 0.25], ["O", "8d", 0.2253, 0.1072, 0.5778]], "relaxed_in": "r²SCAN", "before_relaxation": {"source": "a calculated one from the Alexandria database", "space_group": "Pbcn", "cell": {"a": 4.915, "b": 5.778, "c": 5.252}, "sites": [["Hf", "4c", 0, 0.1751, 0.25], ["O", "8d", 0.2243, 0.1095, 0.5793]]}}, "notes_on_the_results": {"notes": ["Through its 6 O, Hf shares edges with 2 Hf, and corners with 8 Hf (Hf–O–Hf 127 to 128°).", "The crystal lies 27 meV per atom above another structure of this formula, a measured one (COD 1528988) in space group P2_1/c. That structure has a formation energy of −3.802 eV per atom and 11.6 Å³ per atom, and is listed with 12 atoms in its primitive cell. On its own mesh of k-points, that structure's gap is 4.6 eV in r²SCAN.", "No moments survive from a start with parallel spins.", "The band gap is indirect, from Γ to a point near k = (0.01, 0.01, 0.4). The least direct gap lies at a point near k = (0, 0, 0.39). Here k is in the reciprocal axes of the conventional cell."]}, "run_times": {"relaxation_and_ground_state": ["The learned potential PET-MAD, first guess at the structure, which DFT may not use (12 atoms): 10 s on 4 vCPUs (AMD EPYC).", "r²SCAN single point, 3 runs (12 atoms): from 7 s (48 k-points) to 13 s (72 k-points, spin-polarised) on 4 vCPUs (AMD EPYC), summing to 32 s.", "r²SCAN relaxation (12 atoms, 72 k-points, 6 steps): 14 s on 4 vCPUs (AMD EPYC).", "r²SCAN single point with band energies, 3 runs (12 atoms, 72 k-points): from 8 s (bands at 27 k-points) to 15 s (bands at 92 k-points) on 4 vCPUs (AMD EPYC), summing to 34 s.", "r²SCAN+SOC single point with band energies (12 atoms, 48 k-points, bands at 16 k-points): 10 s on 16 vCPUs (AMD EPYC).", "Together these used 8.7 vCPU-minutes."]}}